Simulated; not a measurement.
{"subject": "a clean grain boundary", "material": "Mo (bcc)", "boundary": "Σ31 (7-32)[11-2] symmetric tilt boundary", "method": "Plane-wave PAW DFT in our DFT code, at 0 K, without vibrations or spin–orbit coupling. The cell is a periodic bicrystal of 62 atoms, with two equivalent boundaries about 13 Å apart. r²SCAN relaxed its atoms (to 0.01 eV/Å, from a shaken start in place of the program's test for saddles) and its third vector, with the other two held at r²SCAN's bulk lattice. The boundary's energy is the bicrystal's excess over the perfect crystal, on the same k-points in the plane. The work of separation is the energy to part one boundary into two faces in the same repeat, so it has no plastic work and no larger reconstruction. The faces are as the cut leaves them, and may keep part of the boundary. r²SCAN relaxed the faces on a coarser mesh, and their energy is on the bicrystal's. The values in PBEsol and RPBE are single points on r²SCAN's structures, scaled evenly to each method's own bulk volume. The bicrystal's mesh has 84 k-points, a Gaussian smearing of 0.15 eV is extrapolated to none, and the smooth cutoff's middle is 450 eV in r²SCAN, 450 eV in PBEsol and 450 eV in RPBE. The search for lower electronic states was on for these energies.", "search": "Potentials only proposed the structures. 1,570 trials, many with annealing, varied the grains' slide and the boundary's number of atoms, in repeats of up to 2 coincidence cells. Most ran on the learned potential NEP89, and the learned potential PET-MAD ranked the best. The first two searches, which were independent, ended on the same energy. r²SCAN relaxed 4 candidates, and this is the lowest that ended soundly, or the simplest within 0.003 J/m² plus 0.7% of it. The cut is the weakest that the potential found among 47 flat and wavy ones.", "lab_check": "This sort missed its lab check, of clean boundaries in metals. The median of three of our higher-energy boundaries stood for a polycrystal. The energies were measured hot, and ours are at 0 K. Works of separation are unchecked.", "our_tests": "These are of samples from all our crystals. Of 62 boundaries searched again, about three times as long and from other seeds, 4 fell by 3 to 5% in energy and no other by over 1%. In 30, grains 1.7 times as thick changed the energy by 1.3% on average (at most 6.5%), and the excess volume by 0.03 Å (10% of its mean). Relaxing 13 again, with no symmetry and the program's own tolerances and test for saddles, left 12 within 0.5%, while one grain of the other transformed. On six, VASP's r²SCAN was within 3% of our DFT code's in the work of separation, and in the energy within 4%, or 0.003 J/m² for a twin of 0.02.", "geometry": {"relation": "The upper grain is the lower one turned by 180° about the boundary's normal.", "disorientation_deg": 52.2, "lower_grain's_directions": {"x": "[11-2]", "y": "[285]"}, "r²SCAN_lattice_constants_A": [3.151, 3.151, 3.151], "in_series": ["symmetric tilt about [11-2], at 52.2° (the tilt angle, which is 0° on (1-10))"]}, "boundary_energy_J_m2": {"r²SCAN": 2.084, "PBEsol": 2.022, "RPBE": 1.858}, "work_of_separation_J_m2": {"r²SCAN": 4.54, "PBEsol": 4.84, "RPBE": 3.9}, "agreement": "The methods agree on the sign of the boundary's energy, and span 11% of r²SCAN's value. The methods agree on the sign of the work of separation, and span 21% of r²SCAN's value.", "r²SCAN_form": {"about": "A bond joins atoms within 3.8 Å. An atom is disturbed if its nearest shells, of twelve or more atoms, lie, as a root mean square, over a tenth of the shortest bond from their places in either grain. A hole's radius is the distance from its middle to the nearest nucleus. Counts are for one boundary.", "excess_volume_A3_per_A2": 0.26, "repeat_in_coincidence_cells": 1, "repeat's_area_A2": 39.1, "the_boundary's_plane_is": "no mirror or glide plane", "disturbed_atoms_per_nm2": 28.1, "net_bonds_missing_per_nm2": 5.1, "bonds_cut_in_separation_per_nm2": 61.4, "shortest_distances_A": {"bicrystal": {"Mo–Mo": 2.42}, "bulk": {"Mo–Mo": 2.73}}, "roomiest_hole's_radius_A": {"bicrystal": 2.17, "bulk": 1.76}}, "r²SCAN_sites": {"about": "The 12 most disturbed of the boundary's unlike sites, and then the bulk's.", "columns": ["element", "height_over_the_boundary_A", "in_each_repeat", "bonds", "shortest_bond_A", "mean_bond_A", "voronoi_volume_A3", "bader_charge_e"], "rows": [["Mo", -0.34, 1, 13, 2.46, 2.91, 15.9, -0.06], ["Mo", 0.85, 1, 13, 2.42, 2.9, 15.8, -0.04], ["Mo", -0.6, 1, 15, 2.67, 3.09, 18.8, 0.11], ["Mo", -0.41, 1, 14, 2.63, 2.97, 16.5, -0.03], ["Mo", -1.5, 1, 13, 2.42, 2.92, 15.6, -0.09], ["Mo", 1.12, 1, 15, 2.68, 3.1, 18.4, 0.05], ["Mo", 0.98, 1, 14, 2.63, 2.96, 16.1, -0.03], ["Mo", 1.94, 1, 13, 2.46, 2.9, 15.7, -0.08], ["Mo", -1.94, 1, 14, 2.63, 2.99, 16.8, 0.01], ["Mo", -1.72, 1, 14, 2.59, 2.94, 15.7, -0.03], ["Mo", -2.55, 1, 13, 2.6, 2.88, 15.7, -0.06], ["Mo", 3.02, 1, 13, 2.56, 2.88, 15.7, -0.04], ["Mo", "bulk", null, 14, 2.73, 2.91, 15.6, 0.0]]}, "r²SCAN_other_forms": [{"repeat_in_coincidence_cells": 1, "boundary_energy_J_m2": 2.178, "excess_volume_A3_per_A2": 0.25}, {"repeat_in_coincidence_cells": 2, "boundary_energy_J_m2": 2.215, "excess_volume_A3_per_A2": 0.27}], "r²SCAN_structure": {"about": "The relaxed bicrystal, in Cartesian Å. One boundary lies at z = 12.66, and the other at about 0.", "cell": [[7.718, 0.0, 0.0], [1.286, 5.064, 0.0], [0.0, 0.0, 25.325]], "atoms": ["Mo 7.34 1.63 0.85", "Mo 2.24 2.47 0.98", "Mo 4.79 3.31 1.12", "Mo 7.25 4.15 1.94", "Mo 2.19 4.89 2.21", "Mo 3.45 0.65 2.44", "Mo 5.99 1.50 3.02", "Mo 0.93 2.29 3.43", "Mo 3.48 3.12 3.73", "Mo 6.01 3.94 4.17", "Mo 8.62 4.74 4.60", "Mo 2.19 0.50 4.96", "Mo 4.73 1.32 5.36", "Mo 7.31 2.13 5.78", "Mo 2.18 2.95 6.18", "Mo 4.74 3.76 6.58", "Mo 7.31 4.57 6.98", "Mo 0.88 0.33 7.37", "Mo 3.47 1.14 7.78", "Mo 6.01 1.96 8.19", "Mo 0.86 2.78 8.53", "Mo 3.49 3.58 8.96", "Mo 6.03 4.41 9.45", "Mo 7.28 0.18 9.73", "Mo 2.21 0.94 10.11", "Mo 4.74 1.81 10.72", "Mo 7.29 2.64 10.94", "Mo 2.23 3.37 11.16", "Mo 4.61 4.20 12.06", "Mo 7.18 5.06 12.26", "Mo 0.84 0.86 12.32", "Mo 1.66 3.43 13.51", "Mo 6.76 2.59 13.64", "Mo 4.22 1.75 13.78", "Mo 1.76 0.92 14.60", "Mo 6.81 0.18 14.87", "Mo 5.55 4.41 15.10", "Mo 3.01 3.56 15.68", "Mo 8.08 2.77 16.09", "Mo 5.53 1.95 16.39", "Mo 3.00 1.13 16.84", "Mo 0.38 0.32 17.26", "Mo 6.82 4.57 17.62", "Mo 4.27 3.75 18.03", "Mo 1.69 2.93 18.44", "Mo 6.82 2.12 18.84", "Mo 4.26 1.30 19.24", "Mo 1.70 0.49 19.64", "Mo 8.12 4.74 20.03", "Mo 5.54 3.93 20.45", "Mo 2.99 3.10 20.85", "Mo 8.15 2.28 21.20", "Mo 5.52 1.48 21.62", "Mo 2.97 0.65 22.11", "Mo 1.73 4.89 22.39", "Mo 6.79 4.12 22.77", "Mo 4.26 3.26 23.39", "Mo 1.71 2.42 23.60", "Mo 6.77 1.69 23.83", "Mo 4.39 0.86 24.73", "Mo 1.83 0.00 24.92", "Mo 8.16 4.21 24.98"]}, "run_times": ["search for the boundary's low forms, on the learned potential NEP89 (in LAMMPS) and the learned potential PET-MAD, 2 runs: 296 to 365 s each on 16 vCPUs (AMD EPYC, Intel Xeon).", "r²SCAN relaxation of the bulk, in our DFT code (1 atoms): 12 s on 16 vCPUs (AMD EPYC).", "r²SCAN relaxation of one form of the boundary, with single points of it and of the perfect crystal, in our DFT code, 3 runs (62 to 64 atoms): 203 to 265 s each on 16 vCPUs (AMD EPYC).", "r²SCAN relaxation of one form of the boundary, with single points of it and of the perfect crystal, in our DFT code (130 atoms): 309 s on 32 vCPUs (AMD EPYC).", "r²SCAN single points of the bicrystal and the perfect crystal, in our DFT code, 2 runs (62 to 64 atoms): 434 to 527 s each on 16 vCPUs (AMD EPYC).", "search for the weakest cut, on the learned potential PET-MAD (62 atoms): 45 s on 16 vCPUs (AMD EPYC).", "r²SCAN relaxation and single point of the cleaved cell, in our DFT code (62 atoms): 1,037 s on 16 vCPUs (AMD EPYC).", "PBEsol relaxation of the bulk, in our DFT code (1 atoms): 13 s on 16 vCPUs (AMD EPYC).", "PBEsol single points of the bicrystal and the perfect crystal, in our DFT code (62 atoms): 201 s on 16 vCPUs (AMD EPYC).", "PBEsol single point of the cleaved cell, in our DFT code (62 atoms): 258 s on 16 vCPUs (AMD EPYC).", "RPBE relaxation of the bulk, in our DFT code (1 atoms): 13 s on 16 vCPUs (AMD EPYC).", "RPBE single points of the bicrystal and the perfect crystal, in our DFT code (62 atoms): 262 s on 16 vCPUs (AMD EPYC).", "RPBE single point of the cleaved cell, in our DFT code (62 atoms): 426 s on 16 vCPUs (AMD EPYC).", "r²SCAN single points of the bicrystal and the perfect crystal, in our DFT code (130 atoms): 998 s on 32 vCPUs (AMD EPYC)."]}